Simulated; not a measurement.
{"formula": "MgHg2S3", "space_group": "Imm2", "property": "Seebeck coefficient against doping and temperature", "of": {"carriers": "holes"}, "method": {"name": "Boltzmann equation at a constant relaxation time, on HSE06's bands with spin–orbit coupling, as our own script fitted them to its levels and r²SCAN's", "program": "The DFT code and BoltzTraP2 26.3.1", "known_error": "In our tests on 16 doped crystals with gaps under 1 eV in r²SCAN, it missed 66 measured coefficients by 20 μV/K in the median, and nine in ten by under 70."}, "notes": ["BoltzTraP2 interpolated the bands from 372 k-points that symmetry leaves distinct, and misses further points near the edges by about 2 meV.", "Each mass is that of one parabolic band with as many holes and the same conductivity or Seebeck coefficient.", "The values without an axis are for grains of all orientations side by side.", "While one sign of carrier conducts, the coefficient depends on how the relaxation time changes with energy, and not on its length. The second set of values has scattering in proportion to the density of states, which in doped crystals missed measurements by more, nearly always falling short, and sometimes had the wrong sign.", "Doping only moves the Fermi level in the static crystal's bands, which is crude at 10²¹ per cm³. Phonon drag and polarons are left out, and whether the crystal can be so doped or so heated isn't calculated.", "The remaining notes are on the crystal's structure and ground state.", "Without spin–orbit coupling, a narrow gap in r²SCAN+rVV10 of a compound of Sb, Te, Hg or Tl can be too wide as well as too narrow."], "caution": "Some of these results are doubtful; see the notes after them.", "structure": {"cell": {"a": 4.125, "b": 12.313, "c": 5.781}, "sites": [["Mg", "2a", 0, 0, 0], ["Hg", "4d", 0, 0.3348, 0.0057], ["S", "2b", 0, 0.5, 0.2739], ["S", "4d", 0, 0.161, 0.2455]], "relaxed_in": "r²SCAN+rVV10", "starting_structure": "a calculated one from the Alexandria database"}, "values": {"net_doping_per_cm3": [1e+18, 1e+19, 1e+20, 1e+21], "seebeck_coefficient_microvolt_per_K": {"300 K": [514, 318, 153, 62], "600 K": [643, 446, 259, 112], "900 K": [714, 516, 323, 152]}, "seebeck_coefficient_with_scattering_by_density_of_states_microvolt_per_K": {"300 K": [444, 248, 77, 35], "600 K": [551, 354, 170, 63], "900 K": [621, 426, 235, 91]}, "seebeck_coefficient_by_axis_microvolt_per_K": {"a": {"300 K": [505, 310, 141, 51], "600 K": [624, 426, 240, 96], "900 K": [692, 495, 301, 135]}, "b": {"300 K": [576, 382, 225, 90], "600 K": [729, 532, 338, 152], "900 K": [785, 587, 389, 194]}, "c": {"300 K": [530, 335, 169, 68], "600 K": [663, 466, 277, 119], "900 K": [728, 530, 335, 156]}}, "conductivity_over_relaxation_time_1e18_per_ohm_m_s": {"300 K": [0.042, 0.41, 3.6, 29], "600 K": [0.033, 0.33, 3.2, 28], "900 K": [0.03, 0.3, 2.9, 27]}, "conductivity_over_relaxation_time_by_axis_1e18_per_ohm_m_s": {"a": {"300 K": [0.093, 0.91, 7.7, 49], "600 K": [0.067, 0.66, 6.2, 46], "900 K": [0.054, 0.54, 5.2, 42]}, "b": {"300 K": [0.006, 0.06, 0.67, 13], "600 K": [0.0093, 0.093, 1.0, 14], "900 K": [0.012, 0.12, 1.2, 15]}, "c": {"300 K": [0.026, 0.26, 2.4, 24], "600 K": [0.024, 0.24, 2.4, 24], "900 K": [0.024, 0.24, 2.3, 23]}}, "undoped_seebeck_coefficient_microvolt_per_K": {"900 K": -555}, "undoped_seebeck_coefficient_with_scattering_by_density_of_states_microvolt_per_K": {"900 K": -844}, "undoped_seebeck_coefficient_by_axis_microvolt_per_K": {"a": {"900 K": -379}, "b": {"900 K": -748}, "c": {"900 K": -606}}, "undoped_conductivity_over_relaxation_time_1e18_per_ohm_m_s": {"900 K": 0.00046}, "undoped_conductivity_over_relaxation_time_by_axis_1e18_per_ohm_m_s": {"a": {"900 K": 0.00056}, "b": {"900 K": 0.00039}, "c": {"900 K": 0.00042}}, "undoped_carriers_of_each_sign_per_cm3": {"900 K": 2600000000000000.0}, "fermi_level_below_the_valence_band_top_eV": {"300 K": [-0.09, -0.03, 0.05, 0.2], "600 K": [-0.25, -0.13, 0.0, 0.19], "900 K": [-0.44, -0.26, -0.07, 0.16]}, "conductivity_mass_in_electron_masses": {"300 K": [0.68, 0.69, 0.78, 0.98], "600 K": [0.84, 0.85, 0.88, 1.0], "900 K": [0.94, 0.95, 0.96, 1.1]}, "seebeck_mass_in_electron_masses": {"300 K": [1.2, 1.2, 1.3, 2.1], "600 K": [1.6, 1.6, 1.7, 2.1], "900 K": [1.8, 1.8, 1.9, 2.1]}, "highest_power_factor_over_relaxation_time_1e10_W_per_m_K2_s": {"300 K": 12, "600 K": 35, "900 K": 62}, "doping_at_that_power_factor_per_cm3": {"300 K": 6e+20, "600 K": 8e+20, "900 K": 1e+21}, "seebeck_coefficient_at_that_power_factor_microvolt_per_K": {"300 K": 84, "600 K": 123, "900 K": 152}, "with_a_coefficient_of_at_least_100_microvolt_per_K": {"highest_power_factor_over_relaxation_time_1e10_W_per_m_K2_s": {"300 K": 11}, "doping_at_that_power_factor_per_cm3": {"300 K": 4e+20}, "seebeck_coefficient_at_that_power_factor_microvolt_per_K": {"300 K": 101}}, "gap_of_these_bands_eV": 1.53}, "ground_state": {"method": "r²SCAN+rVV10", "program": "dft", "energy_above_hull_meV_per_atom": 54, "magnetic_order": "none"}, "notes_on_the_results": {"notes": ["The bands are r²SCAN's, corrected by a fit to HSE06's own levels at 51 k-points. Near the edges the fit misses a point that is left out of it by about 4 meV, on average.", "The bands have a gap of 1.53 eV, against a gap of 0.96 eV in r²SCAN with spin–orbit coupling.", "Within 0.3 eV of their top, the valence bands have maxima at Γ (one valley), at Γ (one valley, 0.09 eV lower) and at Γ (one valley, 0.17 eV lower).", "The undoped values hang on the gap, and the coefficient above all on the assumption that electrons and holes have the same relaxation time. At 900 K they hold only for a perfect crystal, since a real one's defects can outnumber so few carriers. At 900 K the coefficient can be tens of μV/K off, since the sums count no state over 18 kT from the Fermi level. At 300 and 600 K the gap is too wide for the sums to give them.", "The highest power factor is sought among the dopings of 10¹⁷ to 10²¹ per cm³ that give the coefficient the carriers' own sign, and leave the Fermi level within 0.5 eV of the gap. At 900 K it is still rising at one of those limits. At 300 K its coefficient is under 100 μV/K in size, so the carriers' own conduction of heat would leave a poor thermoelectric."]}, "run_times": {"this_property": ["r²SCAN single point, 2 runs (6 atoms): 4 s (64 k-points) and 12 s (243 k-points) on 4 vCPUs (Intel Xeon 6975P-C).", "r²SCAN single point with band energies (6 atoms, 144 k-points, bands at 162 k-points): 7 s on 16 vCPUs (AMD EPYC).", "r²SCAN single point with band energies (6 atoms, 144 k-points, bands at 4 k-points): 7 s on 4 vCPUs (Intel Xeon Platinum 8488C).", "r²SCAN+SOC single point with band energies, 7 runs (6 atoms, 135 k-points): from 10 s (bands at 15 k-points) to 28 s (bands at 146 k-points) on 16 vCPUs (AMD EPYC), summing to 1.9 min.", "Gaussian-process model of a hybrid's correction to the bands, 3 runs: 1 to 4 s each on 4 vCPUs (AMD EPYC), summing to 8 s.", "HSE06+SOC single point with band energies, 2 runs (6 atoms, 48 k-points, light settings): 1.8 min (bands at 20 k-points) and 1.8 min (bands at 16 k-points) on 16 vCPUs (AMD EPYC).", "BoltzTraP2, band interpolation and Boltzmann transport (6 atoms, 10 bands, 372 irreducible k-points): 17 s on 4 vCPUs (AMD EPYC).", "BoltzTraP2, band interpolation and search for valleys (6 atoms, 10 bands, 372 irreducible k-points): 15 s on 4 vCPUs (AMD EPYC).", "Together these used 92 vCPU-minutes."]}}